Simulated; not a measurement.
{"film": "Pt", "face": "Pt(111)", "precursor": "Pt(CH3)2(CO)2", "co_reactants": ["N2O"], "about": "A calculated cycle of thermal atomic layer deposition (ALD), in growth on one face of the film itself, so it says nothing of nucleation on another material. Its values are calculated, and use a measurement only where they say so. The precursor and the process may never have been tried, and volatility wasn't calculated. * marks an adsorbed species, (g) a gas and (s) a solid. Formulas show which atoms are joined, and no multiple bonds.", "caveat": "In rev-vdW-DF2's tests of this slab with Cl, CO and an adatom, a finer k-mesh than the energies' moved an energy of adsorption by up to 0.02 eV (1.5%), a wider cell (where the site was the same) by 0.03 eV (1.7%), and more held layers by 0.04 eV (2.7%), where the percentages are of those energies' mean size.", "series": ["Thermal ALD on Pt(111) with N2O, in which the metal's precursor changes", "Thermal ALD on Pt(111) from Pt(CH3)2(CO)2, in which the co-reactant changes", "Thermal ALD from Pt(CH3)2(CO)2 and N2O, in which the film or its face changes"], "conditions": "Pt(CH3)2(CO)2 at 10 Pa for 2 s, then N2O at 100 Pa for 10 s, each followed by 5 s in vacuum.", "method": {"slab": "The slab was cut from the crystal at rev-vdW-DF2's lattice (a = 3.954 Å), and is 6.8 Å thick, with its lowest 50% of atoms held.", "dft": "Plane-wave PAW DFT in our DFT code. Each adsorbed fragment and each step was calculated alone on a slab about 11 to 14 Å wide. Learned potentials proposed poses and paths, and rev-vdW-DF2 gave the structures and the adsorbates' harmonic vibrations. r²SCAN+rVV10, optB88-vdW and RPBE are single points on those. optB88-vdW is close kin to rev-vdW-DF2, so their agreement shows little. RPBE has no dispersion, and can leave a molecule unbound on those structures, which acts as a false barrier to its landing, so its kinetics means little for bulky precursors.", "network": "The steps were listed by rule: the loss of each ligand, the scissions of small fragments, chosen transfers of H and of ligands, and the ways to volatile products. A step outside that list may be faster. A metal complex or silane that any of our cycles doses is taken only in the pose in which it lands, even where a step makes it on the face. Some have a form that is lower by 0.2 to about 2 eV, so such a step can be far too slow. No step here joins C* to C2*, which can matter. ", "rates": "Harmonic transition-state theory, on the adsorbates' own modes less a saddle's lowest, with those under 50 cm⁻¹ raised to that, and ideal gases with their full entropy. There's no tunnelling, and equivalent paths count once. Diffusion and a molecule's landing in its adsorbed state are assumed to have no barrier. An atom joins or leaves a solid, with no barrier, as a bare adatom. On a flat face a lone one usually lies well above the solid, so the last ligand may leave more easily at a real step or island. A metal atom can also do so with one of the face's O, as at a kink, and in a further run with one halogen. Either can give etching, which may or may not be real. Where DFT's layers of a compound film's own elements, or of Al or Zn, gather into islands, atoms also pass straight between those and the solids, which can speed etching as well as growth, though a step's values are a lone adatom's. Other atoms first have to leave theirs.", "simulation": "Our own mean-field rate equations, with 15 sites a nm² and nothing fitted to measurements, ran from the clean face for up to 100 cycles. Residues can go on building up for thousands, so even a growth that isn't marked as still changing may later fall, or stop. By-products never return, one with a metal, Si or B but no C or H leaves no faster than its vapour pressure in that functional allows (where it isn't also a reactant, and the calculated solids and 100 Pa of O2 can make it up; RPBE's is often many powers of ten above the others', and can give false etching), and the face keeps its structure. In a cycle, residues stay on top and block the face, and a solid that their chemical potentials favour is only noted. The precursor was also run by itself, on the steps that all its cycles on this face share, and once more with its metal's carbides, nitrides, oxides and phosphides free to grow and one atomic layer of the film within reach. Any carbon of its own can also become graphite, with no barrier, in a third such run, and in no other. In those three its own O, and its N except on a nitride, are crowded as its other fragments are. No other solid has a surface of its own, so the model can miss the growth of an oxide that ends a real window. The cycles ended sooner only where they repeated exactly, or were very slow to integrate. Any others are marked as still changing if their deposit varied by over 5% plus 0.005 atoms a nm² in the last 30, unless they swing. A swing's mean can depend on the time steps. Bare foreign adatoms that are under 1e-20 a site name no solid, unless the face also holds islands of them, or bare carbon chains.", "crowding": "A fragment's binding weakens as in DFT's layers of it, or of one with the same two or more atoms other than H, and steeply beyond the densest, which a small cell can make too sharp for a large ligand. Any other, and NH3, is raised by the layer's spreading pressure times its van der Waals footprint, and if it's volatile by at most its binding. Any attraction in DFT's layers is left out, unless single atoms gather into islands. A gas with a calculated vapour pressure counts as volatile above 1e-4 Pa, a sharp switch that can itself start or stop the growth. Only this cycle's own layers lend their curves, so another cycle on this face may crowd the same fragment differently. A molecule that may lie on top of the layer takes almost no room, so one that evaporates slowly can pile up past a layer. A metal complex's saddle is raised as its reactants are, and any other by the mean of its two sides. There are no hydrogen bonds between unlike species, so NH3 and H2O are hindered too much. In 5678 of our rev-vdW-DF2 calculations of a fragment or a saddle in a layer of another, made after this rule was chosen, the mean rise was 0.52 eV, and 0.80 eV by this rule, whose mean error was 0.50 eV (77% of the rises' mean size). 40% of those layers were of O, CO, Cl or F, and 75% on pure metals. A full layer can jam, since a step's products need their whole size in it, which can give a false lack of growth. Growth can be very sensitive to those sizes: making one residue 7% smaller cut one cycle's a hundredfold, and giving fragments that differ only in H their own sizes, in place of one, moved some onsets by over 200 K, in several functionals alike. The model also assumes that H crowds only H, that bare metal atoms crowd only each other, that a co-reactant's own O, N, halogen, Si, B, Al or Zn species crowd only each other (but for O beside a halide or oxide precursor), and that all the rest crowd each other. In DFT's layers those groups do crowd each other. The assumption stands in for a real layer's defects and for reactions on top of it, so the groups' amounts can add up to more than a real face holds. One further run has a single group."}, "checks_against_measurements": ["This model missed our pass mark against published processes (70% of each outcome right, and temperatures within 50 K, better than guessing their median and 75% in order). So did an earlier version, whose cases guided its changes. It ran at its own doses, on flat faces, and is fitted to no case, but wasn't built blind to any. Growth counted, self-limited or not, at any temperature that the paper tried, unless one foreign solid stayed favoured. The figures are rev-vdW-DF2's. Its new cases are too few for a pass. Of 6 processes that grew the metal, it grew it in 3, but all of those are just old cases with one more dose. In 6 that grew an oxide or a nitride, it grew no metal, but nothing else either. For 7 precursors, its temperatures of decomposition were a mean 219 K from the published ones (42% of the absolute temperature; +162 K with its sign), or 120 K (23%; +40 K) if their carbon can become graphite, against 85 K for guessing their median. Many of the published ones are only upper bounds, and one is disputed. On the old cases, which are no test of the changes, it grew the metal in 19 of the 24 that did (RPBE in 4, and rev-vdW-DF2 in 2 if every adsorbate crowds every other), and wrongly in 3 of the 11 that didn't. It was off by 78 K (16%; +58 K) in 18 lowest reported temperatures of growth, against 47 K for guessing, and by 267 K (50%; +255 K) in 8 of decomposition, or 126 K (24%; +37 K) with graphite, against 86 K. Temperatures outside 50 to 650 °C count as those ends, and without graphite 9 of the 15 precursors didn't decompose below 650 °C. Most of the processes that grew the metal burn the ligands of Ru, Rh or Ir, and none confirms the model's growth from a chloride, or of a silicide or an aluminide.", "The model also missed our pass mark on published processes for Co, Cu, Ni, Pt, W and four nitrides, with no silicide or aluminide among them. They were listed beforehand, but the model was then changed after runs on closely related cycles, and a few weren't calculated. In rev-vdW-DF2 it grew the metal in 13 of 15 that did (7 if every adsorbate crowds every other, and 4 in RPBE), though two of those were only a Cu precursor's own decomposition. The count stayed at 13 until more of nitrogen's steps were added, which made it 14, but that came after these results had been seen, so the gain is no test. It grew the metal in just 2 of 12 more that had been set aside as poorer tests. It grew a conducting nitride in 2 of 10 that did, and only from 450 °C. Of 28 that gave an oxide, another nitride or nothing, it wrongly grew the conductor in 11 (4 with that crowding), and nothing in 14. With O₂ or O₃ as the only co-reactant, all 12 processes of Co, Cu, Ni and W really gave oxides, but it gave the metal in 7. It was off by a mean 122 K (23% of the absolute temperature; +89 K with its sign) in 11 lowest reported temperatures of growth, most of all on the nitrides, against 79 K for guessing their median. In 11 temperatures of decomposition, many only bounds and none on Cu or Ni, it was off by 264 K (51%; +264 K), or 135 K (26%; +84 K) with graphite, against 66 K. Those figures count as 650 °C the 2 that didn't grow below that, and the 7 that didn't decompose (1 with graphite).", "Against the tabulated enthalpies of 26 whole reactions of 12 precursors (halides, carbonyls and RuO₄), for each molecule of precursor, the mean absolute error was 1.57 eV (47% of the mean size) in rev-vdW-DF2, 1.59 (47%) in r²SCAN+rVV10, 1.94 (57%) in optB88-vdW and 1.76 (52%) in RPBE. Every one was too far uphill in every method, so the methods' spread doesn't show this error. VASP repeated three of them in all but RPBE, and was a further 0.05 to 0.36 eV uphill (2% to 13% of the error). In rev-vdW-DF2, 93 differences between them of over 0.3 eV (5.1 on average) were 15% off, and 95% had the right sign. So rev-vdW-DF2 missed our pass mark (0.5 eV and 15%). For 3 that burn two precursors' ligands, the mean absolute error was 5.53 eV (8.9% of the mean size) in rev-vdW-DF2, 4.46 (7.1%) in r²SCAN+rVV10, 5.67 (9.1%) in optB88-vdW and 4.88 (7.8%) in RPBE. So rev-vdW-DF2 missed our pass mark (the same).", "Against 15 barriers of small molecules on Ru, Rh, Ir and NiAl, derived from measurements (three are those of functionals that match molecular beams, one of them RPBE), the mean absolute error was 0.41 eV (46% of the mean size) in rev-vdW-DF2, 0.50 (55%) in r²SCAN+rVV10, 0.35 (39%) in optB88-vdW and 0.16 (18%) in RPBE. On average rev-vdW-DF2 put the 7 from the gas 0.56 eV (77%) too low, the 5 splittings on the surface 0.29 eV (31%) too low and the 3 recombinations 0.28 eV (22%) too high. In rev-vdW-DF2, 29 differences between them of over 0.2 eV (0.87 on average) were 58% off, and 86% had the right sign. So rev-vdW-DF2 missed our pass mark (0.2 eV and 25%, with differences under 50% off and 85% right in sign). RPBE met it. Trends between faces are barely tested. No measured case had a halogen, a precursor or a large ligand, or was on Mo or a silicide.", "Against 9 binding energies of H, O and small molecules on Ru, Rh and Ir, derived from measurements, the mean absolute error was 0.33 eV (29% of the mean size) in rev-vdW-DF2, 0.49 (43%) in r²SCAN+rVV10, 0.33 (29%) in optB88-vdW and 0.29 (25%) in RPBE. In rev-vdW-DF2, all of them were too strong. RPBE's error is mostly that of NH₃ and two alkanes, which it binds too weakly or not at all. In rev-vdW-DF2, 7 differences between them of over 0.2 eV (0.61 on average) were 25% off, and 100% had the right sign. So rev-vdW-DF2 missed our pass mark (0.2 eV and 25%, with differences under 50% off and 85% right in sign). Trends between faces are barely tested. No measured case had a halogen, a precursor or a large ligand, or was on Mo or a compound."], "this_network": {"fragments": 59, "steps": {"with a saddle": 108, "with no saddle on their lowest proposed path": 4, "with an estimated top": 2, "left out for want of a value": 1}, "layers": 16, "left_out": ["CH3OH* → CH3* + OH*"]}, "how_steps_are_given": "Each functional's list is the reaction energy and the barrier (electronic, in eV), and log10 of the rate constant per second at 200, 300 and 400 °C. All are for the bare face, and count from reactants that lie apart, so crowding changes them. A rate is the constant times each reactant's coverage, and a landing's is for one site at its dose's pressure. The bonds and the prefactor are rev-vdW-DF2's, and the prefactor goes with the electronic barrier at 300 °C. The lists of fastest steps rank only scissions, chosen transfers and desorption, and not additions or most other reverse steps, which may be faster.", "cycle": {"simulation": "rev-vdW-DF2's at 125 °C", "outcome": "unlimited growth, with solid C favoured", "its last cycle's balance for each Pt atom, to two figures, without traces but with side reactions, which an endless supply of gas can make huge": "Pt(CH3)2(CO)2(g) + N2O(g) → Pt(s) + 0.67 CO2(g) + 0.75 C2H2(g) + 1.3 CO(g) + 0.93 H2(g) + N2(g) + 0.48 CH4(g) + 0.34 H2O(g)", "doubt": "For its gases to leave at 125 °C, the model's crowding has to weaken their binding: C2H2's by at least 1.2 eV. On a real face they may stay, or react in another way.", "route": "One closed route along that cycle's net flows, for one unit of Pt. Others run beside it, so its net reaction needn't be the balance. On balance this route takes up no N2O.", "net": {"reaction": "Pt(CH3)2(CO)2(g) → Pt(s) + 1/3 C2H2(g) + 2 CO(g) + 4/3 CH4(g)", "electronic energy, and free energy at 200, 300 and 400 °C with each gas at 1 bar, in eV": {"rev-vdW-DF2": [0.72, -1.02, -1.35, -1.67], "r²SCAN+rVV10": [0.78, -0.97, -1.3, -1.62], "optB88-vdW": [0.67, -1.07, -1.4, -1.72], "RPBE": [0.82, -0.93, -1.26, -1.58]}, "agreement": "The functionals agree on the sign at 300 °C, where they differ by up to 0.14 eV, or 11% of its mean size.", "by_other_methods": {"about": "Enthalpy at 298 K, partly from measurement. The gases and the solid's free atoms are in each method, in Gaussians, with rev-vdW-DF2's vibrations. The atoms condense by their elements' measured enthalpies of sublimation (CRC Handbook, 2000), and a compound forms from its elements in rev-vdW-DF2. It has no spin–orbit coupling, whose lowering of a heavy atom would put deposition further downhill. No rate or simulation uses it. Against the tabulated enthalpies of 12 reductions of gaseous halides and oxides by H₂, the mean absolute error was 0.46 eV (20% of the mean size) in ωB97M-V, 0.55 (23%) in ωB97M(2) and 0.35 (15%) in CCSD(T). So ωB97M-V missed our pass mark (0.5 eV and 15%). On the 26 reactions by which the slabs' methods were checked, the mean absolute error was 0.72 eV (21% of the mean size) in ωB97M-V, 0.85 (25%) in ωB97M(2) and 0.32 (9.4%) in CCSD(T). On the 3 that burn ligands, the mean absolute error was 1.68 eV (2.7% of the mean size) in ωB97M-V, 1.68 (2.7%) in ωB97M(2) and 0.32 (2.1%) in CCSD(T) (on the 1 that gave a value). No scored case had Rh or Ir.", "enthalpy_at_25_°C_eV": {"CCSD(T)": -0.12, "ωB97M-V": -0.46, "ωB97M(2)": 0.04}}}, "doses": [{"dose": "Pt(CH3)2(CO)2", "sum": "Pt(CH3)2(CO)2(g) → Pt(s) + 1/3 C2H2(g) + 2 CO(g) + 4/3 CH4(g)", "steps": [{"step": "Pt(CH3)2(CO)2(g) → Pt(CH3)2(CO)2*", "rev-vdW-DF2": [-2.74, 0.0, 3.7, 3.6, 3.6], "r²SCAN+rVV10": [-3.23, 0.0, 3.7, 3.6, 3.6], "optB88-vdW": [-2.74, 0.0, 3.7, 3.6, 3.6], "RPBE": [-1.11, 0.0, 3.7, 3.6, 3.6]}, {"step": "Pt(CH3)2(CO)2* → Pt(CH3)2(CO)* + CO*", "rev-vdW-DF2": [-0.3, 0.1, 12.1, 12.3, 12.5], "r²SCAN+rVV10": [-0.38, 0.07, 12.5, 12.7, 12.7], "optB88-vdW": [-0.23, 0.11, 12.0, 12.2, 12.4], "RPBE": [-0.32, 0.09, 12.3, 12.5, 12.6], "bonds_at_the_saddle": "Pt–C 2.56 Å", "log10_prefactor": 13.2}, {"step": "Pt(CH3)2(CO)* → Pt(CH3)2* + CO*", "rev-vdW-DF2": [-0.24, 0.25, 9.9, 10.4, 10.7], "r²SCAN+rVV10": [-0.27, 0.19, 10.6, 11.0, 11.2], "optB88-vdW": [-0.21, 0.23, 10.1, 10.5, 10.9], "RPBE": [-0.26, 0.27, 9.7, 10.2, 10.6], "bonds_at_the_saddle": "Pt–C 2.80 Å", "log10_prefactor": 12.6}, {"step": "Pt(CH3)2* → Pt(CH3)* + CH3*", "note": "Its lowest proposed path had no saddle. Any further barrier is the height of a pose on that path over the lowest one.", "rev-vdW-DF2": [-0.04, 0.41, 8.5, 9.1, 9.6], "r²SCAN+rVV10": [-0.14, 0.34, 9.2, 9.8, 10.2], "optB88-vdW": [-0.01, 0.45, 8.0, 8.8, 9.3], "RPBE": [0.06, 0.61, 6.4, 7.4, 8.2], "log10_prefactor": 12.8}, {"step": "CO* → CO(g)", "times": "2", "rev-vdW-DF2": [1.92, 1.92, -3.7, -0.2, 2.2], "r²SCAN+rVV10": [2.15, 2.15, -6.1, -2.2, 0.5], "optB88-vdW": [1.82, 1.82, -2.6, 0.7, 2.9], "RPBE": [1.41, 1.41, 1.8, 4.3, 6.0], "log10_prefactor": 16.7}, {"step": "CH3* → CH2* + H*", "times": "2/3", "rev-vdW-DF2": [0.09, 0.7, 5.6, 6.7, 7.5], "r²SCAN+rVV10": [-0.02, 0.63, 6.4, 7.3, 8.0], "optB88-vdW": [0.22, 0.83, 4.2, 5.6, 6.5], "RPBE": [0.28, 0.88, 3.7, 5.2, 6.2], "bonds_at_the_saddle": "C–H 1.54 Å", "log10_prefactor": 12.9}, {"step": "CH2* → CH* + H*", "times": "2/3", "rev-vdW-DF2": [-0.62, 0.18, 12.1, 12.3, 12.4], "r²SCAN+rVV10": [-0.77, 0.08, 13.0, 13.1, 13.1], "optB88-vdW": [-0.5, 0.28, 11.0, 11.3, 11.6], "RPBE": [-0.52, 0.27, 11.2, 11.5, 11.7], "bonds_at_the_saddle": "C–H 1.35 Å", "log10_prefactor": 13.9}, {"step": "Pt(CH3)* + H* → Pt* + CH4*", "note": "Its top is the highest of several saddles.", "rev-vdW-DF2": [0.35, 0.47, 7.8, 8.8, 9.5], "r²SCAN+rVV10": [0.49, 0.62, 6.2, 7.5, 8.4], "optB88-vdW": [0.21, 0.42, 8.3, 9.2, 9.9], "RPBE": [0.16, 0.35, 9.1, 9.8, 10.4], "bonds_at_the_saddle": "Pt–C 2.13 Å, C–H 1.56 Å", "log10_prefactor": 12.9}, {"step": "CH3* + H* → CH4*", "times": "1/3", "rev-vdW-DF2": [0.12, 0.78, 4.8, 6.3, 7.3], "r²SCAN+rVV10": [0.29, 0.86, 3.9, 5.6, 6.8], "optB88-vdW": [0.03, 0.81, 4.5, 6.1, 7.2], "RPBE": [-0.21, 0.77, 4.9, 6.4, 7.5], "bonds_at_the_saddle": "C–H 1.48 Å", "log10_prefactor": 13.2}, {"step": "CH4* → CH4(g)", "times": "4/3", "rev-vdW-DF2": [0.15, 0.15, 11.4, 11.5, 11.6], "r²SCAN+rVV10": [0.21, 0.21, 10.8, 11.0, 11.1], "optB88-vdW": [0.19, 0.19, 11.0, 11.1, 11.2], "RPBE": [-0.11, 0.0, 13.0, 13.1, 13.1], "log10_prefactor": 12.9}, {"step": "2 CH* → C2H2*", "times": "1/3", "note": "Its lowest proposed path had no saddle. Any further barrier is the height of a pose on that path over the lowest one.", "rev-vdW-DF2": [0.65, 1.58, -3.9, -0.9, 1.2], "r²SCAN+rVV10": [0.79, 1.68, -5.0, -1.8, 0.4], "optB88-vdW": [0.61, 1.58, -3.9, -0.9, 1.2], "RPBE": [0.66, 1.61, -4.2, -1.2, 0.9], "log10_prefactor": 13.0}, {"step": "C2H2* → C2H2(g)", "times": "1/3", "rev-vdW-DF2": [2.7, 2.7, -10.9, -6.0, -2.6], "r²SCAN+rVV10": [3.07, 3.07, -14.9, -9.3, -5.4], "optB88-vdW": [2.54, 2.54, -9.2, -4.6, -1.4], "RPBE": [1.91, 1.91, -2.5, 0.9, 3.3], "log10_prefactor": 17.7}, {"step": "Pt* → Pt(s)", "reaction_energy_eV": {"rev-vdW-DF2": -1.16, "r²SCAN+rVV10": -1.13, "optB88-vdW": -1.11, "RPBE": -1.03}}]}]}, "competing_reactions": {"fastest_steps_of_each_reactant_and_ligand": {"Pt(CH3)2(CO)2*": [{"step": "Pt(CH3)2(CO)2* → Pt(CH3)2(CO)* + CO*", "values": "as above"}, {"step": "Pt(CH3)2(CO)2* → Pt(CH3)(CO)2* + CH3*", "rev-vdW-DF2": [-0.27, 0.73, 5.4, 6.6, 7.5], "r²SCAN+rVV10": [-0.44, 0.62, 6.5, 7.6, 8.3], "optB88-vdW": [-0.19, 0.81, 4.5, 5.9, 6.9], "RPBE": [-0.17, 0.99, 2.6, 4.4, 5.6], "bonds_at_the_saddle": "Pt–C 2.30 Å", "log10_prefactor": 13.1}, {"step": "Pt(CH3)2(CO)2* + H* → Pt(CH3)(CO)2* + CH4*", "rev-vdW-DF2": [-0.14, 0.83, 4.7, 6.3, 7.4], "r²SCAN+rVV10": [-0.14, 0.89, 4.0, 5.7, 6.9], "optB88-vdW": [-0.16, 0.85, 4.4, 6.0, 7.2], "RPBE": [-0.38, 0.86, 4.4, 6.0, 7.1], "bonds_at_the_saddle": "Pt–C 2.30 Å, C–H 1.54 Å", "log10_prefactor": 13.6}, {"step": "Pt(CH3)2(CO)2* → Pt(CH3)2(CO)2(g)", "rev-vdW-DF2": [2.74, 2.74, -10.2, -5.3, -1.9], "r²SCAN+rVV10": [3.23, 3.23, -15.4, -9.6, -5.5], "optB88-vdW": [2.74, 2.74, -10.3, -5.3, -1.9], "RPBE": [1.11, 1.11, 7.2, 9.0, 10.3], "log10_prefactor": 18.8}], "N2O*": [{"step": "N2O* → N2O(g)", "rev-vdW-DF2": [0.2, 0.2, 13.0, 13.1, 13.1], "r²SCAN+rVV10": [0.32, 0.32, 11.8, 12.3, 12.6], "optB88-vdW": [0.22, 0.22, 13.0, 13.1, 13.1], "RPBE": [-0.28, 0.0, 13.0, 13.1, 13.1], "log10_prefactor": 14.9}, {"step": "N2O* → NO* + N*", "rev-vdW-DF2": [-1.04, 0.32, 8.6, 9.1, 9.4], "r²SCAN+rVV10": [-1.32, 0.27, 9.1, 9.5, 9.8], "optB88-vdW": [-0.93, 0.34, 8.3, 8.8, 9.2], "RPBE": [-0.47, 0.62, 5.4, 6.4, 7.2], "bonds_at_the_saddle": "N–N 1.92 Å", "log10_prefactor": 11.9}, {"step": "N2O* → N2* + O*", "rev-vdW-DF2": [-1.73, 0.43, 7.9, 8.6, 9.1], "r²SCAN+rVV10": [-2.05, 0.4, 8.3, 8.9, 9.4], "optB88-vdW": [-1.76, 0.39, 8.4, 9.0, 9.4], "RPBE": [-1.34, 0.75, 4.6, 5.9, 6.8], "bonds_at_the_saddle": "N–O 1.65 Å", "log10_prefactor": 12.4}], "CH3*": [{"step": "CH3* → CH2* + H*", "values": "as above"}, {"step": "CH3* + O* → CH2* + OH*", "rev-vdW-DF2": [0.12, 1.46, -2.0, 0.5, 2.2], "r²SCAN+rVV10": [0.13, 1.6, -3.4, -0.7, 1.2], "optB88-vdW": [0.19, 1.54, -2.8, -0.2, 1.6], "RPBE": [0.17, 1.55, -2.8, -0.2, 1.6], "bonds_at_the_saddle": "C–H 1.36 Å, H–O 1.22 Å", "log10_prefactor": 13.3}, {"step": "CH3* → CH3(g)", "rev-vdW-DF2": [2.28, 2.28, -7.2, -3.2, -0.5], "r²SCAN+rVV10": [2.24, 2.24, -6.8, -2.9, -0.2], "optB88-vdW": [2.25, 2.25, -6.9, -3.0, -0.3], "RPBE": [1.75, 1.75, -1.6, 1.4, 3.5], "log10_prefactor": 16.8}], "CO*": [{"step": "CO* → CO(g)", "values": "as above"}, {"step": "CO* → C* + O*", "rev-vdW-DF2": [1.74, 3.55, -25.0, -18.5, -13.9], "r²SCAN+rVV10": [1.47, 3.54, -24.9, -18.4, -13.8], "optB88-vdW": [1.81, 3.63, -25.8, -19.2, -14.5], "RPBE": [2.13, 3.86, -28.3, -21.2, -16.2], "bonds_at_the_saddle": "C–O 1.90 Å", "log10_prefactor": 12.7}]}, "the_precursor_alone": {"about": "One dose and purge of the precursor on the clean face at 400 °C, in rev-vdW-DF2's simulation.", "gases_given_off_less_taken_up_per_nm2": {"CO(g)": 50000, "H2(g)": 35000, "C2H2(g)": 20000, "CH4(g)": 10000, "CH3(g)": 37, "C2H4(g)": 13}, "left_on_each_nm2": {"C*": 3.7, "C2*": 0.81, "CHC*": 0.075}, "one_of_its_routes": "Pt(CH3)2(CO)2(g) → Pt(s) + 1/2 C2H2(g) + 2 CO(g) + 1/2 H2(g) + CH4(g)", "steps": [{"step": "Pt(CH3)2(CO)2(g) → Pt(CH3)2(CO)2*", "values": "as above"}, {"step": "Pt(CH3)2(CO)2* → Pt(CH3)2(CO)* + CO*", "values": "as above"}, {"step": "Pt(CH3)2(CO)* → Pt(CH3)2* + CO*", "values": "as above"}, {"step": "Pt(CH3)2* → Pt(CH3)* + CH3*", "values": "as above"}, {"step": "CO* → CO(g)", "times": "2", "values": "as above"}, {"step": "CH3* → CH2* + H*", "values": "as above"}, {"step": "CH2* → CH* + H*", "values": "as above"}, {"step": "Pt(CH3)* + H* → Pt* + CH4*", "values": "as above"}, {"step": "CH4* → CH4(g)", "values": "as above"}, {"step": "2 CH* → C2H2*", "times": "1/2", "values": "as above"}, {"step": "C2H2* → C2H2(g)", "times": "1/2", "values": "as above"}, {"step": "2 H* → H2*, with no saddle by assumption", "times": "1/2", "note": "Many starts of H2* fell apart as they relaxed on the learned potential PET-MAD, so the simulation lets it split and rejoin with no saddle, beside any path that has one. DFT didn't test that.", "reaction_energy_eV": {"rev-vdW-DF2": 0.86, "r²SCAN+rVV10": 1.13, "optB88-vdW": 0.69, "RPBE": 0.65}}, {"step": "H2* → H2(g)", "times": "1/2", "rev-vdW-DF2": [0.06, 0.06, 11.6, 11.6, 11.5], "r²SCAN+rVV10": [0.08, 0.08, 11.4, 11.4, 11.3], "optB88-vdW": [0.07, 0.07, 11.5, 11.5, 11.4], "RPBE": [-0.04, 0.0, 12.7, 12.4, 12.3], "log10_prefactor": 12.1}, {"step": "Pt* → Pt(s)", "values": "as above"}]}, "by_thermodynamics": {"about": "Each reactant's most favourable overall reaction by itself or with the film, whatever its rate, among the calculated solids and this network's gases, by rev-vdW-DF2's free energy at 300 °C.", "Pt(CH3)2(CO)2": {"reaction": "Pt(CH3)2(CO)2(g) → Pt(s) + 3/2 C(s) + CO2(g) + 3/2 CH4(g)", "electronic energy, and free energy at 200, 300 and 400 °C with each gas at 1 bar, in eV": {"rev-vdW-DF2": [-2.82, -3.36, -3.47, -3.57], "r²SCAN+rVV10": [-2.94, -3.48, -3.59, -3.69], "optB88-vdW": [-2.75, -3.29, -3.4, -3.5], "RPBE": [-2.19, -2.73, -2.84, -2.94]}, "agreement": "The functionals agree on the sign at 300 °C, where they differ by up to 0.75 eV, or 23% of its mean size."}, "N2O": {"reaction": "3/4 Pt(s) + N2O(g) → 1/4 Pt3O4(s) + N2(g)", "electronic energy, and free energy at 200, 300 and 400 °C with each gas at 1 bar, in eV": {"rev-vdW-DF2": [-1.22, -1.18, -1.16, -1.15], "r²SCAN+rVV10": [-1.43, -1.39, -1.37, -1.36], "optB88-vdW": [-1.43, -1.39, -1.37, -1.36], "RPBE": [-0.91, -0.86, -0.85, -0.83]}, "agreement": "The functionals agree on the sign at 300 °C, where they differ by up to 0.52 eV, or 44% of its mean size."}}, "decomposition_in_the_gas": {"method": "Single points in Gaussian bases in our DFT code, on PBE0-D3(BJ) structures, for the single steps that a search with the learned potential OrbMol-v2 found likeliest. Saddles have transition-state theory's rates, and bonds that break without one a ceiling, from rejoining at every collision. The rates are for 10 Pa of the vapour in 100 Pa of N2, and are forward ones alone, so less is lost where the products rejoin. Surfaces, chains and routes of several steps aren't counted, and can be far faster. Against 5 measured rates of silanes' and aluminium alkyls' eliminations at high pressure, the rates were off by a mean factor of 18.1 in ωB97M-V, 19.8 in PBE0-D3(BJ) and 86.0 in r²SCAN-D4. As free-energy barriers, in ωB97M-V, 8 differences between them of over 0.2 eV (0.68 on average) were 29% off, and 100% had the right sign. So ωB97M-V missed our pass mark (tenfold, with differences under 50% off and 85% right in sign). No transition metal's rate was checked, nor the slowing at low pressure. These rates aren't in the simulation.", "Pt(CH3)2(CO)2": {"fastest_at_400_°C": "Pt(CH3)2(CO)2 → Pt(CH3)2(CO) + CO", "log10 of a ceiling on the calculated channels' forward rate per second at 200, 300 and 400 °C": {"ωB97M-V": [2.3, 4.1, 5.1], "PBE0-D3(BJ)": [1.0, 3.3, 4.6], "r²SCAN-D4": [0.5, 3.0, 4.4], "ωB97M(2)": [1.6, 3.6, 4.8], "CCSD(T)": [2.5, 4.2, 5.2]}}, "N2O": {"fastest_at_400_°C": "N2O → N2 + O", "doubts": ["Some of these results are doubtful; see the notes after them."], "log10 of a ceiling on the calculated channels' forward rate per second at 200, 300 and 400 °C": {"ωB97M-V": [-8.2, -5.2, -3.2], "PBE0-D3(BJ)": [-12.3, -8.5, -5.9], "r²SCAN-D4": [-14.2, -10.2, -7.3], "ωB97M(2)": [-8.5, -5.5, -3.4], "CCSD(T)": [-7.4, -4.6, -2.6]}, "notes_on_the_results": {"doubts": ["The fastest channel, N2O → N2 + O, needs a change of spin, so its real rate may be lower by many powers of ten."]}}}}, "simulated_growth": {"about": "Simulated every 25 °C. Growth is the metal's atoms a nm² in the last cycle, and counts from 0.15. It's unlimited, as in chemical vapour deposition, if it's over 30 or if a dose of the precursor by itself still deposits over a quarter as much after 200 to 1,900 s of it, on the shared steps, which lack any traps or routes that this cycle's add. That deposit may then still be changing, by tenfold or more. What one reactant deposits otherwise is named at about that share, and etching is a net loss of the metal. Such rates assume an endless supply of gas. Self-limited growth needn't be saturated, since the cycle may clear the residues that stop a reactant by itself. A window is where growth is self-limited, the metal's share of the deposit is within 9 at.% of the film's, the precursor doesn't go on depositing with its residues, and no foreign solid is named. One is named only if it's favoured at the end of every dose (in unlimited growth, of the precursor's), among the elements and the incomplete set of compounds, nearly all binary, that were calculated. The face also has to hold over one atom a nm² of each of its foreign elements, even if only in whole ligands, so a solid may be favoured within a window too. Of several, the one that gains most for each of its atoms is named, though another may be more stable. Wherever growth passed those tests as self-limited, up to five cycles were also run with the precursor's dose 100 times as long, and likewise with that of any co-reactant with Al or Zn. The precursor's part of a deposit is its metal, and that co-reactant's is all the rest. Unless that part was then under 4.5 atoms a nm², or under 7.5 times the usual growth, whole runs followed with the dose 10 and 100 times as long, and one that swings gives its mean. A rise from one length to the next is steep if each usual dose's length adds over 0.15 atoms a nm², and over a quarter of the usual growth. Growth doesn't count as self-limited where that part passes 45 atoms a nm² (80 for the precursor on a metal, with a co-reactant of Si or B, or with one of Al or Zn where the precursor alone deposits under 0.15) with or after a steep rise, even if it then levels off. Where the hundredfold dose gave under 45, but over 13.5 and over 22.5 times the usual growth, a dose 1,000 times as long was run too, which counts only if its own rise is steep. All those runs start from the clean face, which a longer dose can poison sooner, so a rise can be missed. The amounts are given up to 400 °C, and not for the further runs. All four functionals put every checked deposition from a halide, a carbonyl or RuO4 too far uphill, by about half of its enthalpy's mean size, so a lack of growth, or etching, may be false even where they agree.", "doubt": "The precursor's carbon has no sink in the model's main runs, so any that stays shuts the face, and limits the growth by assumption. A lack of deposition by the precursor alone, or a window's upper end, is therefore no sign that it's stable. In the other limit, if its carbon can also become graphite with no barrier, which may be too easy, the precursor alone first goes on depositing at 125 °C in rev-vdW-DF2. Only bare C atoms and chains become graphite, so any other fragments can jam the face, and delay that by over 100 K.", "rev-vdW-DF2": {"outcomes": {"50 to 100 °C": "no growth of Pt, with solid C favoured", "125 to 650 °C": "unlimited growth, with solid C favoured"}, "°C": [100, 150, 200, 250, 300, 350, 400], "Pt in a cycle": [0.068, 1.4, 39, 390, 2500], "Pt from the precursor alone, with no sink for its carbon": [0.071, 1.4, 34, 380, 2500], "Pt from the precursor alone, if its residues can form solids, and its carbon graphite, with no barrier": [0.071, 1.4, 38, 430, 3200, 17000, 66000], "earlier_cycles_that_did_grow_where_the_last_doesn't,_if_ten_or_more": {"50 °C": 19}, "C left in broken ligands by its first dose": [10, 11, 11, 11, 9.7], "at_100_°C_where_the_cycles_give_no_growth": {"left_on_each_nm2": {"CH2C*": 5.2, "NO*": 1.3, "N*": 1.0, "NH*": 0.27}, "most_limiting_step": "C2H2* → C2H2(g), in the dose and purge of Pt(CH3)2(CO)2. Its barrier on the bare face is 2.70 eV. Made ten times faster both ways, it raises the growth a few cycles later from 0.068 to 0.14, the most of 25 tried that pile up no residue. Over the last 20 of 200 more cycles the mean growth is 0.14 with that haste, and 0.068 without."}}, "r²SCAN+rVV10": {"outcomes": {"50 to 75 °C": "no growth of Pt, with solid C favoured", "100 to 650 °C": "unlimited growth, with solid C favoured"}, "°C": [100, 150, 200, 250, 300, 350, 400], "Pt in a cycle": [0.15, 1.1, 15, 140, 870, 2000], "Pt from the precursor alone, with no sink for its carbon": [0.077, 1.4, 6.0, 92, 670, 1900], "Pt from the precursor alone, if its residues can form solids, and its carbon graphite, with no barrier": [0.078, 1.5, 17, 190, 1600, 10000, 52000], "still_changing_in_the_last_cycle": "50 to 75 °C", "earlier_cycles_that_did_grow_where_the_last_doesn't,_if_ten_or_more": {"50 °C": 24, "75 °C": 22}, "C left in broken ligands by its first dose": [7.0, 12, 11, 11, 12, 10, 9.3], "at_75_°C_where_the_cycles_give_no_growth": {"left_on_each_nm2": {"CH3C*": 5.8, "H*": 1.7, "NO*": 1.6, "NH*": 1.4}, "most_limiting_step": "None was confirmed. Making 2 CH* → C2H2* ten times faster both ways raises the growth a few cycles later from 0.025 to 0.051, the most of 22 tried that pile up no residue, but that gain fades. Over the last 20 of 200 more cycles the mean growth is 0.023 with that haste, and 0.023 without. No other step was followed so long."}}, "optB88-vdW": {"outcomes": {"50 to 100 °C": "no growth of Pt, with solid C favoured", "125 to 650 °C": "unlimited growth, with solid C favoured"}, "°C": [100, 150, 200, 250, 300, 350, 400], "Pt in a cycle": [0.046, 130, 990, 5900, 22000], "Pt from the precursor alone, with no sink for its carbon": [0.12, 3.1, 85, 940, 5900, 22000], "Pt from the precursor alone, if its residues can form solids, and its carbon graphite, with no barrier": [0.12, 3.2, 92, 1000, 6800, 32000, 90000], "still_changing_in_the_last_cycle": "50 to 75 and 125 °C", "earlier_cycles_that_did_grow_where_the_last_doesn't,_if_ten_or_more": {"50 °C": 14, "75 °C": 76, "100 °C": 34}, "C left in broken ligands by its first dose": [11, 11, 11, 11, 9.9, 6.0], "at_100_°C_where_the_cycles_give_no_growth": {"left_on_each_nm2": {"CH2C*": 4.9, "O*": 3.0, "CHCHO*": 0.55, "NO*": 0.092}, "most_limiting_step": "None was confirmed. Making 2 CH* → C2H2* ten times faster both ways raises the growth a few cycles later from 0.046 to 0.082, the most of 22 tried that pile up no residue, but that gain fades. Over the last 20 of 200 more cycles the mean growth is 0.049 with that haste, and 0.045 without. No other step was followed so long."}}, "RPBE": {"outcomes": {"50 to 75 °C": "no growth of Pt, with solid C favoured", "100 to 650 °C": "unlimited growth, with solid C favoured"}, "°C": [100, 150, 200, 250, 300, 350, 400], "Pt in a cycle": [0.19, 0.95, 4.8, 67, 100, 380, 1100], "Pt from the precursor alone, with no sink for its carbon": [0.14, 0.5, 1.5, 34, 100, 380, 1100], "Pt from the precursor alone, if its residues can form solids, and its carbon graphite, with no barrier": [0.14, 1.8, 22, 180, 840, 4500, 22000], "still_changing_in_the_last_cycle": "150 to 175 °C", "C left in broken ligands by its first dose": [4.7, 4.4, 3.9, 6.0, 3.0, 3.1, 3.2], "at_75_°C_where_the_cycles_give_no_growth": {"left_on_each_nm2": {"CH*": 4.7}, "most_limiting_step": "2 CH* → C2H2*, in the dose and purge of Pt(CH3)2(CO)2. Its barrier on the bare face is 1.61 eV. Made ten times faster both ways, it raises the growth a few cycles later from 0.051 to 0.16, the most of 13 tried that pile up no residue. Over the last 20 of 200 more cycles the mean growth is 0.17 with that haste, and 0.051 without."}}, "rev-vdW-DF2, if every adsorbate crowds every other": {"50 °C": "no growth of Pt, with solid C favoured", "75 °C": "unlimited growth, with solid C favoured", "100 to 150 °C": "self-limited growth, with solid C favoured", "175 °C": "growth, with solid C favoured; the deposit rises steeply with a longer dose of Pt(CH3)2(CO)2, to several layers", "200 to 650 °C": "unlimited growth, with solid C favoured"}}, "one_simulated_cycle": {"about": "Cycle 100 of rev-vdW-DF2's simulation at 125 °C, on each nm². Only the largest amounts are given.", "doses": [{"dose": "Pt(CH3)2(CO)2", "gases_given_off_less_taken_up": {"CO(g)": 0.26, "Pt(CH3)2(CO)2(g)": -0.19, "H2(g)": 0.14, "CO2(g)": 0.13, "C2H2(g)": 0.13, "CH4(g)": 0.093, "H2O(g)": 0.024}, "left_after_its_purge": {"CH2C*": 5.2, "NO*": 1.1, "N*": 1.0, "CH3C*": 0.13, "O*": 0.12, "CHCHO*": 0.11}}, {"dose": "N2O", "gases_given_off_less_taken_up": {"N2O(g)": -0.21, "N2(g)": 0.2, "H2O(g)": 0.042, "H2(g)": 0.035, "C2H2(g)": 0.016}, "left_after_its_purge": {"CH2C*": 5.3, "NO*": 1.1, "N*": 1.1, "O*": 0.27, "CHCHO*": 0.11, "NH*": 0.083}}]}, "simulated_window_up_to_400_°C": {"rev-vdW-DF2": "none", "r²SCAN+rVV10": "none", "optB88-vdW": "none", "RPBE": "none", "agreement": "No functional has one.", "rev-vdW-DF2, if every adsorbate crowds every other": "none", "rev-vdW-DF2, if the steps whose tops weren't found have no barrier": "none"}}